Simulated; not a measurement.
{"formula": "Ba2AuGaTe5", "space_group": "Cmc2_1", "property": "Mössbauer parameters", "of": {"nucleus": "197Au"}, "method": {"name": "r²SCAN+rVV10", "program": "dft", "known_error": "Those of linear gold(I) were 11 to 38% too small, and those of square-planar gold(III) up to 1.9 mm/s off, most of all where the measured one is near zero."}, "notes": ["Spin–orbit coupling is left out, which can move the gradients at and beside Au and Te. In our tests it moved some heavy elements' by next to nothing, and Bi's in Bi₂Se₃ by over half."], "caution": "The crystal's structure or ground state is in some doubt; see the notes after the results.", "values": {"sites": {"Au": {"isomer_shift_mm_per_s": null, "quadrupole_splitting_mm_per_s": 3.01, "Vzz_1e21_V_per_m2": 28.3, "asymmetry": 0.15, "Vzz_axis": "at 87° to its shortest bond (to Te)"}}}, "structure": {"cell": {"a": 4.386, "b": 22.654, "c": 12.245}, "sites": [["Ba", "4a", 0, 0.054, 0], ["Ba", "4a", 0, 0.1763, 0.3694], ["Au", "4a", 0, 0.1933, 0.7911], ["Ga", "4a", 0, 0.4094, 0.1315], ["Te", "4a", 0, 0.0422, 0.7211], ["Te", "4a", 0, 0.293, 0.1456], ["Te", "4a", 0, 0.3244, 0.4378], ["Te", "4a", 0, 0.3678, 0.6642], ["Te", "4a", 0, 0.4393, 0.9256]], "relaxed_in": "r²SCAN+rVV10", "starting_structure": "a calculated one from the Alexandria database"}, "ground_state": {"method": "r²SCAN+rVV10", "program": "dft", "energy_above_hull_meV_per_atom": 105, "magnetic_order": "none"}, "notes_on_the_results": {"notes": ["The parameters are for atoms at rest. Velocities are for the γ ray of 77.3 keV. The splitting has the sign of eQVzz, for the ground level's tabulated quadrupole moment Q of +547 mb (Stone, IAEA, INDC(NDS)-0833, 2021).", "At Au the isomer shift comes out as +0.46 mm/s.", "By Löwdin's projections in the DFT code, Au's d orbitals hold 9.73 electrons, and dxy + dx²−y² − (dxz + dyz)/2 − dz² is −0.09, with z along the axis of Vzz. These counts move charge from anions to cations, so they compare only between sites with like neighbours, and to about 0.03 electron. A positive imbalance makes Vzz more positive, but uneven p orbitals, which aren't counted, often outweigh it.", "The isomer shift is against a source in Pt, from the density at the nucleus by a straight line that is fitted to the measured shifts of 12 sites. It misses those by nearly a fifth of their range, so the shift isn't given as a value.", "The remaining notes are on the crystal's structure and ground state.", "The crystal's relaxation moved far from the starting structure.", "The ground state's bands, in r²SCAN+rVV10, touch or overlap only slightly, and that functional can close a real gap."]}, "run_times": {"this_property": ["r²SCAN+rVV10 single point with electric field gradients (18 atoms, 320 k-points): 2.2 min on 16 vCPUs (Intel Xeon).", "r²SCAN+rVV10 single point with electric field gradients on a coarser k-mesh as a check (18 atoms, 160 k-points): 3.0 min on 4 vCPUs (Intel Xeon).", "r²SCAN+rVV10 single point (18 atoms, 160 k-points): 44 s on 16 vCPUs (AMD EPYC).", "Together these used 58 vCPU-minutes."]}}